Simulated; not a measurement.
{"formula": "Ca3SiO", "space_group": "Pm-3m", "property": "Seebeck coefficient against doping and temperature", "of": {"carriers": "electrons"}, "method": {"name": "Boltzmann equation at a constant relaxation time, on r²SCAN's bands with spin–orbit coupling", "program": "The DFT code and BoltzTraP2 26.3.1", "known_error": "In our tests on 18 doped crystals with gaps under 1 eV in r²SCAN, it missed 76 measured coefficients by 24 μV/K in the median, and nine in ten by under 100."}, "notes": ["BoltzTraP2 interpolated the bands from 102 k-points that symmetry leaves distinct, and misses further points near the edges by about 2 meV.", "Each mass is that of one parabolic band with as many electrons and the same conductivity or Seebeck coefficient. Those are of the electrons alone, and count the undoped crystal's own among them.", "While one sign of carrier conducts, the coefficient depends on how the relaxation time changes with energy, and not on its length. The second set of values has scattering in proportion to the density of states, which in doped crystals missed measurements by more, nearly always falling short, and sometimes had the wrong sign.", "The highest power factor is sought among the dopings of 10¹⁷ to 10²¹ per cm³ that give the coefficient the carriers' own sign, and leave the Fermi level within 0.5 eV of the gap.", "Doping only moves the Fermi level in the static crystal's bands, which is crude at 10²¹ per cm³. Phonon drag and polarons are left out, and whether the crystal can be so doped or so heated isn't calculated."], "caution": "Some of these results are doubtful; see the notes after them.", "structure": {"cell": {"a": 4.696}, "sites": [["Ca", "3c", 0, 0.5, 0.5], ["Si", "1a", 0, 0, 0], ["O", "1b", 0.5, 0.5, 0.5]], "relaxed_in": "r²SCAN", "starting_structure": "a calculated one from the Open Quantum Materials Database"}, "values": {"net_doping_per_cm3": [1e+18, 1e+19, 1e+20, 1e+21], "seebeck_coefficient_microvolt_per_K": {"300 K": [-300, -142, -52, null], "600 K": [-33, -197, -101, null], "900 K": [32, -65, -140, null]}, "seebeck_coefficient_with_scattering_by_density_of_states_microvolt_per_K": {"300 K": [-235, -73, -6, null], "600 K": [-47, -122, -26, null], "900 K": [6, -43, -50, null]}, "conductivity_over_relaxation_time_1e18_per_ohm_m_s": {"300 K": [0.28, 2.3, 12, null], "600 K": [0.9, 1.8, 11, null], "900 K": [2.7, 2.9, 9.9, null]}, "undoped_seebeck_coefficient_microvolt_per_K": {"300 K": -45, "600 K": 22, "900 K": 44}, "undoped_seebeck_coefficient_with_scattering_by_density_of_states_microvolt_per_K": {"300 K": -82, "600 K": -12, "900 K": 13}, "undoped_conductivity_over_relaxation_time_1e18_per_ohm_m_s": {"300 K": 0.062, "600 K": 0.89, "900 K": 2.8}, "undoped_carriers_of_each_sign_per_cm3": {"300 K": 1.2e+17, "600 K": 2.5e+18, "900 K": 9.8e+18}, "fermi_level_above_the_conduction_band_bottom_eV": {"300 K": [-0.03, 0.05, 0.2, null], "600 K": [-0.07, 0.0, 0.17, null], "900 K": [-0.08, -0.04, 0.14, null]}, "conductivity_mass_in_electron_masses": {"300 K": [0.1, 0.12, 0.23, null], "600 K": [0.16, 0.17, 0.26, null], "900 K": [0.22, 0.23, 0.29, null]}, "seebeck_mass_in_electron_masses": {"300 K": [0.24, 0.26, 0.38, null], "600 K": [0.3, 0.31, 0.39, null], "900 K": [0.37, 0.37, 0.43, null]}, "highest_power_factor_over_relaxation_time_1e10_W_per_m_K2_s": {"300 K": 4.5, "600 K": 12, "900 K": 20}, "doping_at_that_power_factor_per_cm3": {"300 K": 1e+19, "600 K": 6e+19, "900 K": 2e+20}, "seebeck_coefficient_at_that_power_factor_microvolt_per_K": {"300 K": -144, "600 K": -127, "900 K": -114}, "gap_of_these_bands_eV": 0.17}, "ground_state": {"method": "r²SCAN", "program": "dft", "energy_above_hull_meV_per_atom": 0, "magnetic_order": "none"}, "notes_on_the_results": {"notes": ["The undoped crystal's own electrons and holes change the coefficient by 10 μV/K or more up to 10¹⁸ per cm³ at 300 K, up to 10¹⁹ at 600 K and up to 10¹⁹ at 900 K, and the second set's often at heavier doping and lower temperature too. Those values, of which some even have their sign reversed, hang on the gap, and on giving electrons and holes the same relaxation time. r²SCAN usually makes a gap too narrow. HSE06 gives these bands a gap of 0.46 eV.", "The bands have a gap of 0.17 eV, against a gap of 0.18 eV without spin–orbit coupling.", "Within 0.3 eV of their bottom, the conduction bands have minima at Γ (one valley, shared by 2 bands).", "The undoped values hang on the gap, and the coefficient above all on the assumption that electrons and holes have the same relaxation time. At 600 K the two sets disagree even in its sign, so the bands alone don't settle it.", "A null Seebeck coefficient at one doping is where the Fermi level would lie over 0.5 eV beyond the gap, which wasn't calculated.", "The remaining notes are on the crystal's structure and ground state.", "In r²SCAN, a gap as narrow as this crystal's is often half the real one, or less."]}, "run_times": {"this_property": ["r²SCAN+SOC single point with band energies, 4 runs (5 atoms, 256 k-points): from 10 s (bands at 28 k-points) to 13 s (bands at 35 k-points) on 4 vCPUs (Intel Xeon), summing to 46 s.", "BoltzTraP2, band interpolation and Boltzmann transport (5 atoms, 8 bands, 102 irreducible k-points): 11 s on 4 vCPUs (AMD EPYC).", "BoltzTraP2, band interpolation and search for valleys (5 atoms, 8 bands, 102 irreducible k-points): 12 s on 4 vCPUs (AMD EPYC).", "Together these used 4.6 vCPU-minutes."]}}